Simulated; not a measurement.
{"formula": "Rb2HfF6", "space_group": "P-3m1", "property": "surface energy and band edges", "of": {"face": "(1 0 -1 0)", "termination": "Rb, with F at 0.09 Å beneath it as cut"}, "method": {"name": "r²SCAN on a slab, with HSE06 for the band edges that are marked so", "program": "dft", "known_error": "In our tests on ten faces, ionisation energies were on average 0.4 eV off in HSE06 and 0.8 in r²SCAN, and up to 1.1 and 1.7 too low (MgO), and seven faces' affinities 0.3 and 0.4 eV off on average, and up to 0.9 and 1.2; the surface energy is untested."}, "notes": ["The cut breaks 27.5 Rb–F (2.89 to 3.15 Å) bonds per nm², for the two new faces together.", "The slab is bare and stoichiometric. A learned potential (PET-OMat) chose its cut and starting positions, from which r²SCAN relaxed it, with its middle held. A reconstruction may have been missed.", "The values leave out spin–orbit coupling.", "The remaining notes are on the crystal's structure and ground state.", "The gap of a halide in r²SCAN is typically 25 to 35% too narrow, by our tests."], "caution": "Some of these results are doubtful; see the notes after them.", "values": {"surface_energy_J_per_m2": 0.21, "ionisation_energy_eV": 7.9, "electron_affinity_eV": -0.28, "ionisation_energy_hse06_eV": 9.01, "electron_affinity_hse06_eV": -0.53, "tensile_surface_stress_averaged_over_directions_N_per_m": 0.1, "outer_atoms_move_out_from_slab_middle_A": {"Rb": -0.24}}, "structure": {"cell": {"a": 6.106, "c": 4.773}, "sites": [["Rb", "2d", "1/3", "2/3", 0.3032], ["Hf", "1a", 0, 0, 0], ["F", "6i", 0.1584, 0.8416, 0.7698]], "relaxed_in": "r²SCAN", "starting_structure": "a measured one from the Crystallography Open Database", "slab": {"atoms": 36, "thickness_A": 21.2, "surface_cell": {"a": 4.77, "b": 6.11, "gamma": 90.0}}}, "ground_state": {"method": "r²SCAN", "program": "dft", "energy_above_hull_meV_per_atom": 0, "magnetic_order": "none"}, "notes_on_the_results": {"notes": ["The gap is wider than any in our tests, so the band edges may be off by more than in those."]}, "run_times": {"this_property": ["The learned potential PET-OMat, first guess at the structure, which DFT may not use (9 atoms): 7 s on 4 vCPUs (AMD EPYC).", "The learned potential PET-OMat, screening and relaxations of candidate slabs, 3 runs (at most 128 atoms): from 39 s (1 face) to 4.1 min (12 faces) on 16 vCPUs (Intel Xeon), summing to 5.4 min.", "r²SCAN relaxation in a fixed cell, 6 runs (cell with vacuum): from 10 s (27 atoms, 9 k-points, 5 steps) to 31 s (45 atoms, 9 k-points, 6 steps) on 16 vCPUs (AMD EPYC), summing to 1.7 min.", "r²SCAN single point, 8 runs: from 9 s (9 atoms, 96 k-points) to 34 s (27 atoms, 20 k-points, cell with vacuum) on 4 vCPUs (AMD EPYC), summing to 2.4 min.", "r²SCAN single point, 4 runs (cell with vacuum): from 13 s to 25 s (both of those: 45 atoms, 16 k-points) on 16 vCPUs (AMD EPYC), summing to 71 s.", "r²SCAN single point with band energies, 3 runs (cell with vacuum): from 18 s (45 atoms, 16 k-points, bands at 7 k-points) to 32 s (45 atoms, 16 k-points, bands at 13 k-points) on 16 vCPUs (AMD EPYC), summing to 81 s.", "r²SCAN single point with band energies, 2 runs (9 atoms, bands at 1 k-point): 7 s (36 k-points) and 7 s (60 k-points) on 4 vCPUs (AMD EPYC).", "HSE06 single point with band energies (9 atoms, 36 k-points, bands at 1 k-point): 12 s on 16 vCPUs (AMD EPYC).", "HSE06 single point, 3 runs (27 atoms, cell with vacuum): from 11 s to 28 s (both of those: 4 k-points) on 16 vCPUs (AMD EPYC), summing to 62 s.", "Together these used 3.1 vCPU-hours.", "These runs were for 3 cuts of its faces together."]}}